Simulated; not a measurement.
{"formula": "ZnMnIrO6", "space_group": "P-31c", "property": "lattice thermal conductivity", "of": {"temperature_K": 600}, "method": {"name": "the phonons' Boltzmann equation with three-phonon, four-phonon and isotope scattering but none by spins, and wave-like tunnelling between branches, on forces from r²SCAN+U", "program": "The DFT code, phono3py 4.13 and FourPhonon 1.3, with our own scripts for the force constants", "known_error": "In our test of r²SCAN near 300 K on 44 crystals that are bonded in three dimensions, it lay typically 13% above single crystals' measured values and 50% above polycrystals', and one in ten was off by a factor of 2. None of those was a metal or a magnet, or held hydrogen."}, "notes": ["The crystal is taken as perfectly ordered, and any mixing of its elements on one kind of site, as in a solid solution, would usually lower the conductivity, and greatly if their masses differ widely.", "The conductivity is a mean over directions, for the perfect lattice as it is at 0 K, whether or not that survives to this temperature.", "The force constants were fitted to the forces in 40 randomly displaced supercells, with Born charges found by perturbation theory with PBEsol+U, on the crystal as relaxed in that, with a U of 2.5 eV on Ir and 3.9 eV on Mn.", "The strongest bonds set the cubic forces' share, which says little of a loosely held atom.", "The carriers' medians are weighted by the heat that each mode carries, and that of the free path needn't be the product of the other two. These medians follow whichever modes still carry the heat, so more scattering can raise them.", "Branches are counted from the lowest at each wavevector.", "The phonons' mesh has 405 wavevectors, and a listed mode's share of the heat is that of all its equivalent wavevectors together. The modes nearest Γ also stand for the longer waves that the mesh misses, so their shares, and those of the lowest frequencies, depend on the mesh.", "Tunnelling between branches is in the conductivity, and is left out of the shares of the heat and of the medians.", "The heat capacity and the diffusivity too are the vibrations' alone.", "Wavevectors q are in the reciprocal axes of the conventional cell.", "The values leave out spin–orbit coupling.", "The remaining notes are on the crystal's structure and ground state.", "r²SCAN+U can choose the wrong magnetic order, or give one to a crystal that really has none."], "caution": "The crystal's structure or ground state is in some doubt; see the notes after the results.", "values": {"conductivity_W_per_m_K": 4.0, "conductivity_by_axis_W_per_m_K": {"a": 4.8, "b": 4.8, "c": 2.6}, "isotopically_pure_conductivity_W_per_m_K": 4.0, "conductivity_in_100_nm_grains_W_per_m_K": 3.1, "conductivity_by_axis_within_one_100_nm_grain_W_per_m_K": {"a": 3.5, "b": 3.5, "c": 2.1}, "frequency_below_which_heat_is_carried_in_100_nm_grains_cm-1": {"50%": 80, "90%": 273}, "percent_of_heat_by_the_lowest_three_branches_in_100_nm_grains": 61, "lattice_thermal_diffusivity_mm2_per_s": 1.1, "isochoric_heat_capacity_MJ_per_m3_K": 3.64, "heat_carriers": {"median_free_path_nm": 21, "median_speed_km_per_s": 3.0, "median_lifetime_ps": 6.4, "percent_of_heat_capacity_that_carries_half_the_heat": 0.68}, "frequency_below_which_heat_is_carried_cm-1": {"50%": 66, "90%": 183}, "percent_of_heat_by_frequency_cm-1": {"0 to 50": 23, "50 to 100": 54, "100 to 150": 12, "150 to 200": 2, "200 to 250": 0, "250 to 300": 2, "300 to 350": 1, "350 to 400": 1, "over 400": 4}, "percent_of_heat_by_branch": {"1": 14, "2": 32, "3": 22, "4": 8, "5": 9, "6": 3, "7 to 54": 12}, "modes_that_carry_the_most_heat": [{"branch": 2, "at": "q = (1/9, 0, 0)", "equivalent_wavevectors": 6, "frequency_cm-1": 32, "speed_km_per_s": 3.5, "lifetime_ps": 56, "percent_of_heat": 11.9}, {"branch": 3, "at": "q = (1/9, 0, 0)", "equivalent_wavevectors": 6, "frequency_cm-1": 56, "speed_km_per_s": 6.3, "lifetime_ps": 12, "percent_of_heat": 8.1}, {"branch": 3, "at": "q = (1/9, 0, 1/5)", "equivalent_wavevectors": 12, "frequency_cm-1": 65, "speed_km_per_s": 5.7, "lifetime_ps": 7.1, "percent_of_heat": 6.3}, {"branch": 1, "at": "q = (1/9, 0, 1/5)", "equivalent_wavevectors": 12, "frequency_cm-1": 35, "speed_km_per_s": 3.0, "lifetime_ps": 16, "percent_of_heat": 4.0}, {"branch": 2, "at": "q = (1/9, 0, 1/5)", "equivalent_wavevectors": 12, "frequency_cm-1": 37, "speed_km_per_s": 3.3, "lifetime_ps": 9.2, "percent_of_heat": 2.7}, {"branch": 2, "at": "q = (2/9, −1/9, 1/5)", "equivalent_wavevectors": 6, "frequency_cm-1": 58, "speed_km_per_s": 3.2, "lifetime_ps": 18, "percent_of_heat": 2.2}, {"branch": 2, "at": "q = (1/9, 0, 2/5)", "equivalent_wavevectors": 12, "frequency_cm-1": 52, "speed_km_per_s": 2.7, "lifetime_ps": 12, "percent_of_heat": 1.9}, {"branch": 5, "at": "q = (1/9, 0, 2/5)", "equivalent_wavevectors": 12, "frequency_cm-1": 85, "speed_km_per_s": 4.2, "lifetime_ps": 4.6, "percent_of_heat": 1.8}], "heat_capacity_weighted_anharmonic_linewidth_percent_of_frequency": 3.4, "cubic_forces_at_classical_thermal_displacements_percent_of_harmonic": 19, "four_phonon_percent_of_heat_carrying_phonons_scattering": 13, "tunnelling_percent_of_conductivity": 10}, "structure": {"cell": {"a": 4.955, "c": 8.821}, "sites": [["Zn", "2b", 0, 0, 0], ["Mn", "2c", "1/3", "2/3", 0.25], ["Ir", "2d", "2/3", "1/3", 0.25], ["O", "12i", 0.0053, 0.3554, 0.1331]], "relaxed_in": "r²SCAN+U (U = 1.7 eV on Mn)", "starting_structure": "a calculated one from the Alexandria database"}, "ground_state": {"method": "r²SCAN+U", "program": "dft", "energy_above_hull_meV_per_atom": 63, "magnetic_order": "antiferromagnetic", "kind_of_order_is_decided_in_this_method": false}, "notes_on_the_results": {"notes": ["The forces are those of the antiferromagnetic state that was calculated, at 0 K. Its spins then have less symmetry than the crystal, so the fit averages the force constants over their domains, and misses the harmonic forces by 4.1%. Heat that the spins carry is left out, and so is their scattering of phonons. That scattering would lower the lattice's part, above all where the spins are disordered. In our test at 300 K, MnF₂, MnO and MnTe, and NiO and Fe₂O₃ with a U, came out at 0.7 to 1.4 times their measured conductivities, but Cr₂O₃ at 3.4 times.", "The conductivity would be 15% higher without four-phonon scattering, and unchanged in the relaxation-time approximation.", "Our own correction for the longest sound waves, which phono3py's mesh samples poorly, gives 14% of the conductivity.", "The grains' walls are taken to scatter every phonon. The conductivity in grains includes 0.40 W/(m K) of tunnelling, which was calculated again with the walls' scattering added to the modes' widths. The values by axis within one grain include tunnelling.", "Tunnelling isn't calculated again for the mean values without four-phonon scattering and with one isotope of each element, but is held at 0.40 W/(m K).", "By the fitted force constants, the lowest optical mode at Γ is 76 cm⁻¹, moving the atoms mostly perpendicular to c, with 59% of its kinetic energy on Ir, 24% on O and 17% on Mn; and the lowest mode of the waves that double the cell, at A, is 50 cm⁻¹, moving the atoms mostly perpendicular to c, with 50% of its kinetic energy on Ir, 23% on O, 14% on Mn and 13% on Zn. A mode can be low because its atoms are heavy, so these shares needn't show which atom is held most loosely.", "A separate calculation of its harmonic spectrum, by frozen waves, found no imaginary mode at its own wavevectors.", "The remaining notes are on the crystal's structure and ground state.", "The magnetic order is undecided, since the states that were compared may fill their orbitals differently.", "The crystal has moments on Ir, which has no U, and in our tests on such compounds the gap in r²SCAN+U was typically a third of HSE06's.", "The ground state leaves out spin–orbit coupling, which is strong on Ir, and can change or remove the moments, and with them the order and any gap.", "A further run with spin–orbit coupling ended with markedly other moments than the ground state's, which may or may not be the coupling's doing."]}, "run_times": {"this_property": ["Drawing of randomly displaced supercells: 4 s on 4 vCPUs (AMD EPYC).", "r²SCAN+U single point, 44 runs (spin-polarised): from 56 s (144 atoms, 4 k-points) to 5.7 min (180 atoms, 2×2×2 k-mesh) on 16 vCPUs (Intel Xeon), summing to 94 min.", "PBEsol+U single point, 6 runs (36 atoms, 24 k-points, spin-polarised): 37 to 69 s each on 4 vCPUs (Intel Xeon), summing to 5.7 min.", "PBEsol+U single point, 2 runs (36 atoms, spin-polarised): 27 s (108 k-points) and 39 s (128 k-points) on 16 vCPUs (Intel Xeon).", "PBEsol+U search for the lowest filling of the orbitals (36 atoms, 12 k-points, spin-polarised, light settings): 34 s on 4 vCPUs (Intel Xeon).", "PBEsol+U relaxation (36 atoms, 54 k-points, spin-polarised, 6 steps): 37 s on 16 vCPUs (Intel Xeon).", "PBEsol+U single point with band energies, 3 runs (36 atoms, 108 k-points, spin-polarised): from 33 s (bands at 20 k-points) to 3.4 min (bands at 131 k-points) on 16 vCPUs (Intel Xeon), summing to 5.1 min.", "PBEsol+U DFPT permittivity and Born charges with their ground state (36 atoms, 108 k-points, further k-points of its own for the field's response, spin-polarised): 6.2 min on 16 vCPUs (Intel Xeon).", "phono3py and FourPhonon, phonon Boltzmann transport with three-phonon scattering and randomly sampled four-phonon processes, after a fit of force constants to given forces (18 atoms, 405 three-phonon q-points): 3.6 min on 16 vCPUs (AMD EPYC).", "Together these used 30 vCPU-hours."]}}